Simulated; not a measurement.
{"formula": "BaBi3", "space_group": "Pm-3m", "property": "surface energy and work function", "of": {"face": "(1 1 0)", "terminations": ["BaBi, with 2 Bi at 1.81 Å beneath it as cut", "2 Bi, with BaBi at 1.81 Å beneath it as cut"]}, "method": {"name": "r²SCAN+rVV10 on a slab", "program": "dft", "known_error": "In our r²SCAN tests, work functions were 0.2 eV too low on average and up to 0.7 (37 faces of 16 crystals), and five elements' mean surface energies within 21% of measurement; compounds' are untested."}, "notes": ["The surface stress is rough: in our test on one face of a metal, it went from 0.8 to 1.9 N/m with the mesh and the thickness.", "The cut breaks 16.3 Ba–Bi (3.61 Å) bonds per nm², for the two new faces together.", "The slab's two sides differ, so its energy and stress are their means, and any pair of numbers is in the order of the terminations.", "The slab is bare and stoichiometric. A learned potential (PET-OMat) chose its cut and starting positions, from which r²SCAN+rVV10 relaxed it, with its middle held. A reconstruction may have been missed, and no other thickness was tried.", "The values leave out spin–orbit coupling.", "The remaining notes are on the crystal's structure and ground state.", "A real form can lie above another if it is made at high pressure or temperature. DFT can also misrank two forms, as r²SCAN puts rutile above anatase, and hcp Co above bcc."], "caution": "The crystal's structure or ground state is in some doubt; see the notes after the results.", "values": {"mean_surface_energy_J_per_m2": 0.57, "work_function_eV": [2.94, 4.02], "mean_tensile_surface_stress_averaged_over_directions_N_per_m": 0.2, "outer_atoms_move_out_from_slab_middle_A": [{"Ba": -0.03, "Bi": -0.07}, {"Bi": -0.25}]}, "structure": {"cell": {"a": 5.108}, "sites": [["Ba", "1a", 0, 0, 0], ["Bi", "3c", 0, 0.5, 0.5]], "relaxed_in": "r²SCAN+rVV10", "starting_structure": "a calculated one from the Materials Project", "slab": {"atoms": 16, "thickness_A": 14.4, "surface_cell": {"a": 5.11, "b": 7.22, "gamma": 90.0}}}, "ground_state": {"method": "r²SCAN+rVV10", "program": "dft", "energy_above_hull_meV_per_atom": 47, "magnetic_order": "none"}, "notes_on_the_results": {"notes": ["Another cut of this face gives 0.49 J/m².", "The remaining notes are on the crystal's structure and ground state.", "Another structure of this formula, one built by analogy with a form of BaSb₃, in space group C2/m, lies 27 meV per atom below the crystal."]}, "run_times": {"this_property": ["The learned potential PET-OMat, first guess at the structure, which DFT may not use (4 atoms): 7 s on 4 vCPUs (Intel Xeon).", "The learned potential PET-OMat, screening and relaxations of candidate slabs, 3 runs (at most 112 atoms): from 50 s (1 face) to 95 s (9 faces) on 16 vCPUs, summing to 3.4 min.", "r²SCAN+rVV10 relaxation in a fixed cell (20 atoms, 25 k-points, cell with vacuum, 9 steps): 42 s on 4 vCPUs (AMD EPYC 9R45).", "r²SCAN+rVV10 relaxation in a fixed cell, 3 runs (cell with vacuum): from 36 s (16 atoms, 40 k-points, 5 steps) to 1.8 min (24 atoms, 32 k-points, 5 steps) on 16 vCPUs (AMD EPYC), summing to 3.9 min.", "r²SCAN+rVV10 single point, 5 runs: from 27 s (8 atoms, 858 k-points) to 87 s (20 atoms, 64 k-points, cell with vacuum) on 4 vCPUs, summing to 4.9 min.", "r²SCAN+rVV10 single point, 3 runs (cell with vacuum): from 34 s (16 atoms, 88 k-points) to 1.7 min (24 atoms, 66 k-points) on 16 vCPUs (AMD EPYC), summing to 3.4 min.", "Together these used 3.2 vCPU-hours.", "These runs were for 4 cuts of its faces together."]}}